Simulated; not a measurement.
{"formula": "Ca2OsIO6", "space_group": "C2/m", "property": "band gap", "method": {"name": "HSE06, without phonons or spin–orbit coupling", "program": "dft", "known_error": "In our one test on a magnet of a 4d or 5d metal HSE06's gap was about 2 eV wider than the measured one, and in 44 magnetic insulators of 3d metals it missed by 0.7 eV on average."}, "notes": ["Whether the gap is direct is judged in the zone of the magnetic cell, which is twice as large as the crystal's primitive cell and folds its bands.", "Spin–orbit coupling, which is left out, may change this gap.", "An atomic sphere holds only a third to three quarters of a 4d or 5d ion's spin.", "The remaining notes are on the crystal's structure and ground state.", "The magnetic orders were compared without spin–orbit coupling, which is strong on Os, and can change which is lowest.", "r²SCAN can choose the wrong magnetic order, or give one to a crystal that really has none."], "structure": {"cell": {"a": 7.173, "b": 8.837, "c": 5.359, "beta": 119.28}, "sites": [["Ca", "4g", 0, 0.2229, 0], ["Os", "2c", 0, 0, 0.5], ["I", "2d", 0, 0.5, 0.5], ["O", "4i", 0.1565, 0, 0.2896], ["O", "8j", 0.1778, 0.1493, 0.7437]], "relaxed_in": "r²SCAN", "starting_structure": "a calculated one from the Open Quantum Materials Database"}, "values": {"band_gap_eV": 1.1, "gap_type": "indirect", "least_direct_gap_eV": 1.22, "band_gap_with_spin_orbit_eV": null, "sizes_of_the_largest_moments_within_atomic_spheres_μB": {"Os": 0.38}}, "ground_state": {"method": "r²SCAN", "program": "dft", "energy_above_hull_meV_per_atom": 36, "band_gap_eV": 0.13, "band_gap_with_spin_orbit_eV": 0.13, "magnetic_order": "antiferromagnetic"}, "notes_on_the_results": {"notes": ["HSE06 with spin–orbit coupling isn't set up here for magnets. The change that the coupling makes in r²SCAN would leave a gap of 1.10 eV, but what it does to this partly filled shell there needn't hold in HSE06.", "The remaining notes are on the crystal's structure and ground state.", "The crystal's relaxation began in space group P-1 with 10 atoms in the primitive cell, and ended within 0.03 Å of the higher symmetry of space group C2/m."]}, "run_times": {"this_property": ["HSE06 single point with band energies, 2 runs (20 atoms, 24 k-points, spin-polarised): 53 s (bands at 7 k-points) and 59 s (bands at 4 k-points) on 16 vCPUs (Intel Xeon)."]}}